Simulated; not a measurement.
{"formula": "LiCoGe", "space_group": "P4/nmm", "property": "Bader charges", "method": {"name": "r²SCAN, with Bader's analysis of the density", "program": "our DFT code", "known_error": "In our tests on over 100 crystals, our DFT code's and VASP's mean charges of an element differed by 0.01 e in the median, and by about 0.3 e at most, in perchlorates, where our DFT code's match a calculation with all the electrons."}, "notes": ["A Bader charge is not an oxidation state: in a salt it's usually smaller, and in an alloy it also counts how the atoms share the space.", "Our own script averages the atoms' charges, and gives any maximum of the density on a bond between two like atoms of a non-metal or metalloid to those atoms.", "Electrons between the atoms, as in an electride, count as an atom's unless the density has a maximum there."], "values": {"mean_charges_e": {"Li": 0.87, "Co": -0.29, "Ge": -0.58}, "mean_basin_volumes_Å3": {"Li": 3.7, "Co": 13.8, "Ge": 26.3}}, "structure": {"origin_choice": 2, "cell": {"a": 3.783, "c": 6.124}, "sites": [["Li", "2c", 0.25, 0.25, 0.3303], ["Co", "2a", 0.75, 0.25, 0], ["Ge", "2c", 0.25, 0.25, 0.7854]], "relaxed_in": "r²SCAN", "starting_structure": "a calculated one from the Alexandria database"}, "ground_state": {"method": "r²SCAN", "program": "our DFT code", "energy_above_hull_meV_per_atom": 0, "magnetic_order": "none"}, "run_times": {"this_property": ["Our DFT code, r²SCAN single point with Bader charges (6 atoms, 968 k-points): 20 s on 4 vCPUs (Intel Xeon)."]}}